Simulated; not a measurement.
{"formula": "ZnTa2O6", "space_group": "Pbcn", "property": "point defect", "of": {"defect": "Sm on Zn's site"}, "method": {"name": "r²SCAN supercell at one k-point, searched from several starting structures in PBEsol, corrected for its size, and set against HSE06's band edges, with the 4f electrons of Sm held in the core, as many as Sm³⁺ has", "program": "VASP 6.6.1, with our DFT code for the band edges and the permittivity, and pydefect 0.10.1 for the correction", "known_error": "This sort of defect wasn't checked systematically, but donors' levels deeper than 0.1 eV were 0.4 eV from measured ones on average, and anion vacancies' 0.6 eV; any level at which the 4f shell of Sm gains or loses an electron is missing, and so is any charge that needs one; formation energies were 0.5 eV off for Schottky and Frenkel pairs, nearly all in halides, and a like calculation of neutral oxygen vacancies was 0.8 eV off."}, "notes": ["Charges from +1 to −1 were calculated, in a supercell of 144 atoms whose images lie 10.1 Å apart. There, at one mean-value k-point, away from Γ, VASP relaxed ten defect structures with PBEsol, and then, with r²SCAN, the best at each charge that the defect held. A relaxation stops, often at its first step in the second functional, once it is predicted to gain under 4 meV more in the first or 8 meV in the second, and that gain is counted. One that runs out of steps may have up to 50 meV left. The size correction (after Kumagai and Oba) uses a static permittivity of 27 to 52 by axis.", "Only the nearest neighbours are listed, so longer bonds may be left out. In such a compound of Ta, HSE06's gap may be too wide as well as too narrow, and the levels' depths err with it. The edges' error also passes into the formation energies of charged states, and of those with a shallow or localised carrier.", "The remaining notes are on the crystal's structure and ground state.", "In a wide-gap oxide of Ti, V, Nb, Ta, Mo or W, the gap in r²SCAN is typically 0 to 15% below the measured edge of absorption, by our tests."], "caution": "Some of these results are doubtful; see the notes after them.", "structure": {"cell": {"a": 4.707, "b": 17.119, "c": 5.059}, "sites": [["Zn", "4c", 0, 0.1022, 0.25], ["Ta", "4c", 0, 0.444, 0.25], ["Ta", "4c", 0, 0.7802, 0.25], ["O", "8d", 0.2187, 0.4646, 0.5719], ["O", "8d", 0.2299, 0.1286, 0.5987], ["O", "8d", 0.239, 0.2106, 0.0738]], "relaxed_in": "r²SCAN", "starting_structure": "a measured one from the Crystallography Open Database"}, "values": {"host_band_gap_eV": 4.65, "stable_charges": [1, 0], "further_charges_may_be_stable": true, "transition_levels": [{"charges": "+1/0", "above_valence_band_eV": null, "below_conduction_band_eV": null}], "formation_energy_with_fermi_level_at_valence_band_top_eV": {"+1": -2.52, "0": null}, "formation_energy_with_fermi_level_in_mid_gap_eV": -0.2, "growth_for_these_energies": {"favours_the_defect": "most", "chemical_potentials_from_elements_at_0_K_eV": {"Sm": -5.3, "Zn": 0.0}, "in_equilibrium_with": ["elemental Zn", "solid SmTa₃O₉ (structure by analogy)"]}}, "ground_state": {"method": "r²SCAN", "program": "our DFT code", "energy_above_hull_meV_per_atom": 0, "magnetic_order": "none"}, "notes_on_the_results": {"notes": ["Aligned by the mean electrostatic potential, HSE06's valence-band top lies 0.80 eV below r²SCAN's, and its conduction-band bottom 0.35 eV above r²SCAN's, whose gap is 3.50 eV with the supercell's settings. These values leave out spin–orbit coupling, which narrows the ground state's gap by 0.09 eV. Unless it is said below, a deep level stays put while those edges move, so its depth changes by that edge's shift.", "The level (+1/0) isn't settled: at a charge of 0, the search for a trapped electron found only one that has at most a quarter of its orbital on any one atom, and whose depth this method can't give. Such a carrier can still be a small polaron that one atom shares with its neighbours. By r²SCAN or r²SCAN+rVV10, with the self-interaction taken out, most that we examined had over two thirds of their orbital on seven atoms. It isn't known whether the defect can turn negative.", "At a charge of +1, it has 6 O at 2.14 to 2.45 Å, where Zn had 6 O at 1.97 to 2.35 Å.", "The 4f electrons of Sm are held in the core, so any band edge, level or trapping that they would bring is left out. At a charge of −1 the extra electrons spread widely from each of the search's usual starting structures that settled in PBEsol, whose conduction band lies too low. A DX centre isn't ruled out.", "These further numbers aren't settled. At a charge of 0 the search for a trapped electron found one that is bound by 0.34 eV, but only 25% of it lies on its leading atom. The distortion that traps the electron costs 0.40 eV, so that its light would peak at 3.91 eV.", "These numbers aren't settled, and are only for information. With the Fermi level at the valence-band top, the formation energy came out at 2.11 eV or less at a charge of 0. A bound isn't a run's energy, but that of the next charge with a weakly bound carrier added.", "O₂ is taken as no richer than at 1000 K and 1 bar, and all else is at 0 K. With the Fermi level less than 2.52 eV above the valence-band top its energy is below zero, so it would form until it had pushed the Fermi level back."]}, "run_times": {"this_property": ["Our DFT code, r²SCAN single point (36 atoms, 24 k-points): 17 s on 4 vCPUs (AMD EPYC).", "Our DFT code, HSE06 single point with band energies (36 atoms, 18 k-points, bands at 5 k-points): 3.6 min on 16 vCPUs (AMD EPYC).", "Our DFT code, r²SCAN single point with band energies (36 atoms, 50 k-points, bands at 4 k-points): 11 s on 16 vCPUs (AMD EPYC).", "Our DFT code, r²SCAN DFPT Γ-point phonons, permittivity and Born charges with their ground state (36 atoms, 24 k-points, further k-points of its own for the field's response): 2.3 min on 16 vCPUs (AMD EPYC).", "pydefect, finite-size charge corrections, 15 runs: 2 to 6 s each on 4 vCPUs (AMD EPYC), summing to 58 s.", "Its runs, timed or not, include those on the perfect crystal, and any on an element, but not those behind its hull of competing phases."]}}